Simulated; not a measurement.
{"formula": "C14H10N6S4Zn", "space_group": "P2_12_12", "property": "point defect", "of": {"defect": "H vacancy", "site_is_one_of": [["H", "4c", 0.0225, 0.6151, 0.2801], ["H", "4c", 0.1033, 0.2334, 0.2596], ["H", "4c", 0.1153, 0.5029, 0.6039], ["H", "4c", 0.217, 0.2228, 0.9279], ["H", "4c", 0.2362, 0.3465, 0.6144]]}, "method": {"name": "HSE06 supercell at one k-point, with the atoms held where r²SCAN+rVV10 left them after a search in PBEsol, and corrected for its size", "program": "VASP 6.6.1, with our DFT code for the band gap and the permittivities, and pydefect 0.10.1 for the correction"}, "notes": ["Only the nearest neighbours are listed, so longer bonds may be left out."], "caution": "Some of these results are doubtful; see the notes after them.", "structure": {"cell": {"a": 12.85, "b": 12.652, "c": 5.391}, "sites": [["Zn", "2a", 0, 0, 0.1842], ["C", "4c", 0.0343, 0.3807, 0.132], ["C", "4c", 0.0365, 0.4551, 0.9413], ["C", "4c", 0.0817, 0.8233, 0.8363], ["C", "4c", 0.1022, 0.2967, 0.1247], ["C", "4c", 0.109, 0.4448, 0.7505], ["C", "4c", 0.17, 0.0547, 0.5684], ["C", "4c", 0.1766, 0.3604, 0.7536], ["N", "4c", 0.047, 0.8834, 0.9802], ["N", "4c", 0.1107, 0.0511, 0.4029], ["N", "4c", 0.1705, 0.2893, 0.9375], ["H", "4c", 0.0225, 0.6151, 0.2801], ["H", "4c", 0.1033, 0.2334, 0.2596], ["H", "4c", 0.1153, 0.5029, 0.6039], ["H", "4c", 0.217, 0.2228, 0.9279], ["H", "4c", 0.2362, 0.3465, 0.6144], ["S", "4c", 0.1294, 0.7381, 0.6433], ["S", "4c", 0.2468, 0.5581, 0.206]], "relaxed_in": "r²SCAN+rVV10", "starting_structure": "a measured one from the Crystallography Open Database"}, "values": {"host_band_gap_eV": 2.63, "stable_charges": [1, 0, -1], "transition_levels": [{"charges": "+1/0", "above_valence_band_eV": 0.98, "below_conduction_band_eV": 1.65}, {"charges": "0/-1", "above_valence_band_eV": 1.12, "below_conduction_band_eV": 1.51}]}, "ground_state": {"method": "r²SCAN+rVV10", "program": "our DFT code", "energy_above_hull_meV_per_atom": 227, "magnetic_order": "none"}, "notes_on_the_results": {"notes": ["Charges from +3 to −1 were calculated, in a supercell of 140 atoms whose images lie 10.8 Å apart. There, at one mean-value k-point, away from Γ, VASP relaxed eleven defect structures with PBEsol, and then, with r²SCAN+rVV10, the best at each charge that the defect held. A relaxation stops, often at its first step in the second functional, once it is predicted to gain under 4 meV more in the first or 8 meV in the second, and that gain is counted. One that runs out of steps may have up to 50 meV left. The size correction (after Kumagai and Oba) uses a static permittivity of 5.1 to 5.4 by axis. Of the five sites that H has, only three were calculated.", "VASP then ran HSE06 on three of the defect's structures and on the perfect cell, with the atoms held. Those are the states that were stable in r²SCAN or might become so, and the hybrid hasn't tested any other charge. The valence-band top is the perfect cell's highest level, moved by r²SCAN's step from its k-point to the true top, and the gap of 2.6 eV is HSE06's by our DFT code.", "As the Fermi level rises through the gap, the defect's charge goes from +1 to 0, then −1. (+1/0) lies 0.98 eV above the valence-band top and 1.65 eV below the conduction-band bottom. (0/−1) lies 1.12 eV above the valence-band top and 1.51 eV below the conduction-band bottom.", "Counting from the valence-band top, the study from r²SCAN+rVV10's energies, in the same gap, has (+1/0) at 0.71 eV; (0/−1) at 1.14 eV.", "At a charge of +1, one S atom nearby moves 1.3 Å towards the site, and then has 1 C at 1.70 Å and 1 N at 1.75 Å. At a charge of 0, with one unpaired electron and 85% of the atoms' spin on one S and two N, its nearest N (at first 1.03 Å away) moves about 0.05 Å inwards. At a charge of −1, its nearest N (at first 1.03 Å away) moves by under 0.05 Å on average.", "It didn't settle on every site, so a lower one may have been missed. Not every starting structure settled in the search for a distortion that traps a hole at a charge of −1, so a lower state at a charge of 0 may have been missed.", "The charge 0 is stable by only 0.07 eV, which is within this method's error, so it may not be stable at all. HSE06 often makes so wide a gap too narrow, by a few tenths of an eV or, in the widest, by over 2 eV, so levels may lie further from one edge or both than is given, and one just inside the true gap may be missed.", "The remaining notes are on the crystal's structure and ground state.", "In our tests on crystals of molecules, so narrow a gap in r²SCAN+rVV10 was typically 25 to 40% narrower than HSE06's, which may itself be too narrow."], "on_the_method": {"known_error": "This sort of defect wasn't checked systematically, but donors' levels deeper than 0.1 eV were 0.3 eV from measured ones on average, and anion vacancies' 0.5 eV."}}, "run_times": {"this_property": ["Our DFT code, r²SCAN single point, 2 runs (70 atoms): 8 s (12 k-points) and 15 s (40 k-points) on 16 vCPUs (AMD EPYC).", "Our DFT code, r²SCAN single point with band energies, 3 runs (70 atoms): from 13 s (12 k-points, bands at 17 k-points) to 38 s (12 k-points, bands at 52 k-points) on 16 vCPUs (AMD EPYC), summing to 68 s.", "Our DFT code, HSE06 single point with band energies (70 atoms, 8 k-points, bands at 1 k-point): 3.1 min on 32 vCPUs (Intel Xeon).", "Our DFT code, r²SCAN DFPT Γ-point phonons, permittivity and Born charges with their ground state (70 atoms, 24 k-points, further k-points of its own for the field's response): 5.0 min on 16 vCPUs (AMD EPYC).", "pydefect, finite-size charge corrections, 31 runs: 2 to 10 s each on 4 vCPUs, summing to 2.0 min.", "Its runs, timed or not, include those on the perfect crystal, and the semilocal search for the defect's structures."]}}